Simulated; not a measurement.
{"molecule": "c-C4H2F4", "what": "The cross section and rate for the ionisation of 3,3,4,4-tetrafluorocyclobutene by electrons, with its polarisability, in the gas", "formula": "C4H2F4", "smiles": "C1=CC(F)(F)C1(F)F", "about": "Each species is calculated as one molecule in vacuum, in its lowest form found. Molecules are chosen to fill series, and some have never been made.", "series": ["The ions of unsaturated hydrofluorocarbons with four or five carbons, in the gas"], "method": {"structure": "The lowest form found of the neutral, a singlet, from starts that the learned potential OrbMol-v2 proposed. It was relaxed in ωB97X-D3(BJ), in PySCF.", "cross_section": "The binary-encounter-Bethe (BEB) model of Kim and Rudd (Phys. Rev. A 50, 3954), a formula with no fitted constant, on the binding and kinetic energies of Hartree–Fock orbitals from PySCF 2.15.1. Those are in def2-TZVP. The level with the largest share (99%) of the orbital that ωB97X-D3(BJ)'s ion lacks is moved to ωB97M-V's vertical ionisation energy, as is any that lies above that, and the others keep Hartree–Fock's energies, which are often too deep. The rates depend strongly on those levels, so they're rougher than the peak. It's the total over all the ions that a collision gives, but leaves out excitation followed by autoionisation. Orbitals of like energies are listed together.", "on_G₀W₀'s_levels": "The same sum, on ωB97X-D3(BJ)'s orbitals in that basis, with their binding energies from PySCF's G₀W₀ (density-fitted, by analytic continuation), and with no level moved. Each estimates a band of the photoelectron spectrum, without spin–orbit coupling, though beyond about 20 eV a real band often breaks up into satellites. Levels that DFT puts deeper than 40 eV only keep DFT's energies, and are marked so. A level's make-up is Löwdin's, in the free atoms' orbitals.", "dipole_and_polarisability": "ωB97M-V without its VV10 term, in PySCF, with all electrons in x2c-TZVPPall and diffuse functions. The polarisability is the electronic part alone, from the dipole in small static fields."}, "checks_against_measurements": ["On 13 measured peak cross sections of main-group molecules (etchants, CO2 and halides of Si, Ga, Ge and Sn), BEB on Hartree–Fock's levels is off by a mean of 1.54 Å² (20.6%), and it misses the limits that were set beforehand (20% in values, 50% in their differences, and 85% of those with the right sign). Its mean signed error is -9.8%, and its largest is 3.71 Å². Its differences between related molecules are 38% off, and 10 of the 11 that are clearly not zero have the right sign. On those 13, BEB on G₀W₀'s levels is off by 22.7%, and misses the limits too. On 7 more (alcohols, oxides of nitrogen and C2H2), which are too few to judge, the two are off by 12.5% and 20.6%, or 16.1% and 19.5% with a rough value for SiMe4.", "The rates, and the cross sections away from the peak, aren't checked.", "On 240 measured photoelectron bands up to 20 eV, of 50 small closed-shell molecules with no metal (matched in order), G₀W₀ is off by a mean of 0.24 eV (1.6%) and at most 1.0 eV, which passes the limit of 3% that was set beforehand. On 58 measured first bands of closed shells, many with heavy atoms, G₀W₀ is off by a mean of 0.15 eV (1.3%) and at most 0.5 eV, which passes the limit of 3% that was set beforehand. Radicals' aren't checked.", "On 16 measured polarisabilities (of hydrides, halides, three metallocenes and OsO4), ωB97M-V is off by a mean of 0.31 Å³ (3.6%), which passes the limit of 6% that was set beforehand, as do its trends. Its mean signed error is -2.2%, and its largest is 0.93 Å³. Its differences between related molecules are 11% off, and 23 of the 23 that are clearly not zero have the right sign."], "vertical_ionisation_energy_eV": {"ωB97M-V": 11.79, "PBE0-D3(BJ)": 11.68, "r²SCAN-D4": 11.35, "B2GP-PLYP-D3(BJ)": 11.91, "CCSD(T)": 12.07}, "Hartree–Fock_orbitals_[binding_eV,kinetic_eV,electrons]": [[12.1, 33.7, 2, "moved to the ionisation energy"], [13.7, 65.6, 2], [14.8, 58.8, 2], [16.5, 56.2, 2], [17.6, 92.3, 4], [18.2, 89.7, 2], [19.0, 84.9, 4], [19.2, 61.0, 2], [19.6, 65.5, 2], [20.7, 79.9, 2], [21.3, 57.7, 2], [21.7, 73.3, 2], [22.5, 60.5, 4], [25.9, 61.4, 4], [33.1, 45.6, 2], [44.0, 105.5, 4], [45.8, 95.1, 4], [309.3, 436.1, 8], [716.4, 1013.4, 8]], "BEB_cross_section_Å²": {"12 eV": 0.0173, "15 eV": 0.34, "20 eV": 1.36, "30 eV": 4.35, "50 eV": 7.89, "70 eV": 9.37, "100 eV": 10.0, "200 eV": 9.05, "500 eV": 5.9, "1000 eV": 3.74}, "its_peak": {"eV": 108, "Å²": 10.0}, "BEB_rate_coefficient_for_Maxwellian_electrons_m³_per_s": {"kT = 2 eV": {"value": 5e-17, "with_the_methods'_highest_and_lowest_ionisation_energies": [4.4e-17, 6.1e-17]}, "kT = 3 eV": {"value": 6e-16, "with_the_methods'_highest_and_lowest_ionisation_energies": [5.6e-16, 6.7e-16]}, "kT = 5 eV": {"value": 5.6e-15, "with_the_methods'_highest_and_lowest_ionisation_energies": [5.4e-15, 6e-15]}, "kT = 10 eV": {"value": 4.2e-14, "with_the_methods'_highest_and_lowest_ionisation_energies": [4.2e-14, 4.3e-14]}}, "on_G₀W₀'s_levels": {"G₀W₀_levels_[binding_eV,kinetic_eV,electrons,make-up]": [[12.0, 40.3, 2, "83% C 2p"], [12.4, 72.8, 2, "52% F 2p, 38% C 2p"], [13.5, 67.1, 2, "42% F 2p, 41% C 2p"], [15.0, 65.9, 2, "48% F 2p, 41% C 2p"], [15.1, 96.0, 2, "100% F 2p"], [15.6, 89.9, 4, "97% F 2p"], [16.3, 85.3, 2, "98% F 2p"], [16.7, 84.3, 2, "94% F 2p"], [17.3, 59.6, 4, "52% F 2p, 31% C 2p"], [18.8, 82.3, 2, "80% F 2p"], [19.0, 51.5, 2, "50% C 2p, 40% F 2p"], [19.8, 74.1, 2, "69% F 2p"], [20.3, 60.1, 4, "45% F 2p, 29% C 2p"], [23.0, 61.6, 4, "32% C 2s, 27% F 2p"], [28.6, 46.9, 2, "49% C 2s, 37% C 2p"], [37.8, 106.0, 4, "83% F 2s"], [39.6, 93.7, 4, "72% F 2s"], [282.9, 435.6, 8, "99% C 1s", "DFT's"], [674.5, 1012.8, 8, "100% F 1s", "DFT's"]], "BEB_cross_section_Å²": {"12 eV": 0.00184, "15 eV": 0.419, "20 eV": 2.01, "30 eV": 5.65, "50 eV": 9.61, "70 eV": 11.2, "100 eV": 11.8, "200 eV": 10.5, "500 eV": 6.75, "1000 eV": 4.26}, "its_peak": {"eV": 104, "Å²": 11.8}, "BEB_rate_coefficient_for_Maxwellian_electrons_m³_per_s": {"kT = 2 eV": 6.5e-17, "kT = 3 eV": 8.1e-16, "kT = 5 eV": 7.6e-15, "kT = 10 eV": 5.4e-14}, "agreement": "Its first level, at 11.97 eV, is 2% above ωB97M-V's vertical ionisation energy. Its peak is 17% above that on Hartree–Fock's levels, and its rate at kT = 3 eV is 36% above theirs."}, "in_ωB97M-V": {"dipole_moment_D": 3.44, "mean_polarisability_Å³": 7.18}, "atoms_in_ωB97X-D3(BJ)_Å": "C 0.000 0.000 0.000; C -0.278 1.305 0.035; C -1.768 1.111 -0.099; F -2.521 1.508 0.949; F -2.338 1.608 -1.217; C -1.442 -0.422 -0.140; F -1.774 -1.049 -1.289; F -1.958 -1.145 0.877; H 0.911 -0.580 0.050; H 0.319 2.203 0.126", "run_times": ["ωB97X-D3(BJ) relaxations of a neutral species, with its vibrations, and its single points in four functionals and with spin–orbit coupling, and its ions at that structure, its Hartree–Fock orbitals and its dipole in small fields, in PySCF (10 atoms): 605 s on 8 vCPUs (AMD EPYC).", "ωB97X-D3(BJ) single points of a neutral and its cation, with the neutral's Hartree–Fock orbitals and G0W0 levels, in PySCF (10 atoms): 76 s on 4 vCPUs (AMD EPYC)."]}